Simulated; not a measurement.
{"formula": "KBiO3", "space_group": "Pn-3", "property": "core-level shift in X-ray photoemission", "of": {"line": "Bi 4f", "reference": "bismuth, in space group 166"}, "method": {"name": "r²SCAN without spin–orbit coupling, with a core electron taken out of one atom in a supercell of 60 atoms, and the valence electrons relaxed (ΔSCF). Our own script subtracts the reference crystal's result", "program": "VASP 6.6.1, with our DFT code and pydefect 0.10.1 for a charged supercell's images", "known_error": "In our tests on 16 lines of oxides with a gap, 11 shifts were 0.4 to 1.5 eV above the measured ones, by 1.1 on average, and the others, which were Ti's and those of the narrow-gap Bi₂O₂Se, were up to 0.8 below them."}, "notes": ["The hole leaves the supercell charged. The screening part includes a correction of +0.49 eV for its periodic images, with the electrons' permittivity of 4.1 that our DFT code gives in r²SCAN.", "Counted from the valence band's top, as the known error's measurements of such crystals are too, a shift tells as much of that top as of the atom's charge. Counted from the Fermi level, as most spectra are, the line would lie higher by up to that top's real distance from the conduction band. The top is r²SCAN's, whose error differs between kinds of state, so a small shift between two crystals with unlike tops may be the functional's.", "A positive shift is a higher binding energy than the reference's. The initial-state part is from the level's depth in the ground state, and the screening part is positive where the hole is screened less well than in the reference. Satellites, vibrations and surfaces are left out.", "The level's depth is from the crystal's own cell, and the screening part from two runs of the supercell with the same settings, with the hole and without. There the hole's atom is a species of its own, and the others may have softer PAW files.", "The reference was calculated at its measured structure.", "The remaining notes are on the crystal's structure and ground state.", "A real form can lie above another if it is made at high pressure or temperature. DFT can also misrank two forms, as r²SCAN puts rutile above anatase, and hcp Co above bcc.", "The gap in r²SCAN is typically 20 to 30% too narrow, by our tests."], "caution": "Some of these results are doubtful; see the notes after them.", "structure": {"origin_choice": 2, "cell": {"a": 10.038}, "sites": [["K", "4b", 0, 0, 0], ["K", "8e", 0.4058, 0.4058, 0.4058], ["Bi", "12g", 0.09, 0.75, 0.25], ["O", "12f", 0.6103, 0.25, 0.25], ["O", "24h", 0.0375, 0.086, 0.747]], "relaxed_in": "r²SCAN", "starting_structure": "a calculated one from the Materials Project"}, "values": {"binding_energy_from_the_valence_band_top_eV": 156.42, "binding_energy_shift_eV": -0.58, "initial_state_part_eV": -1.77, "screening_part_eV": 1.19, "counted_from": "the valence band's top", "reference_counted_from": "the Fermi level"}, "ground_state": {"method": "r²SCAN", "program": "our DFT code", "energy_above_hull_meV_per_atom": 6, "magnetic_order": "none"}, "notes_on_the_results": {"notes": ["In the supercell of the reference, bismuth, the hole raises the Fermi level by 0.3 eV, so these energies may all be too low by up to that much.", "The remaining notes are on the crystal's structure and ground state.", "The crystal lies 6 meV per atom above another structure of this formula, one built by analogy with a form of KSbO₃, in space group R-3."]}, "run_times": {"this_property": ["Our DFT code, r²SCAN DFPT permittivity and Born charges with their ground state (60 atoms, 32 k-points, further k-points of its own for the field's response): 5.3 min on 16 vCPUs (AMD EPYC).", "pydefect, image-charge correction: 1 s on 4 vCPUs (Intel Xeon).", "Its runs, timed or not, include those on its reference."]}}